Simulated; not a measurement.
{"formula": "Sc2Zn5In", "space_group": "Amm2", "property": "relaxed structure and formation energy", "method": {"name": "r²SCAN", "program": "dft", "known_error": "On alloys and other crystals with few anions or none in our tests, it missed measured formation enthalpies by 0.05 eV per atom and volumes by 1.5% on average. Its competing phases and elements may have used any of our builds. Put on one zero, their energies agreed within 0.13 meV per atom in nine of ten, but about one magnetic run in fifty ended in another state."}, "notes": ["DFT took every step of the relaxation. No distortion of lower symmetry was looked for, except any that an order of spins or orbitals brings, so the crystal may be unstable against one.", "The hull is built from a list of measured and predicted phases of these elements, in the same method. Most of those were relaxed by a learned potential and then loosely by DFT, which in a few left the potential's cell as it was.", "In our tests the cohesive energies of 22 transition metals missed by 0.4 eV per atom on average, and a compound carries its elements' errors in proportion.", "The states at the Fermi level are averaged over about 0.1 eV.", "A label such as Sc1 counts that element's sites, in the structure's order.", "The formation energy is relative to hcp Sc (ferromagnetic in r²SCAN, unlike the real metal; the moments lower that metal by about 40 meV per Sc atom), hcp Zn and tetragonal In.", "Our list of phases has no other structure of this formula, so none was compared."], "caution": "Some of these results are doubtful; see the notes after them.", "structure": {"cell": {"a": 4.395, "b": 6.294, "c": 9.963}, "sites": [["Sc", "2a", 0, 0, 0], ["Sc", "2b", 0.5, 0, 0.2789], ["Zn", "2a", 0, 0, 0.4665], ["Zn", "4d", 0, 0.2731, 0.2235], ["Zn", "4e", 0.5, 0.2101, 0.5453], ["In", "2b", 0.5, 0, 0.81]], "relaxed_in": "r²SCAN", "before_relaxation": {"source": "a calculated one from the Open Quantum Materials Database", "space_group": "Amm2", "cell": {"a": 4.477, "b": 6.02, "c": 10.416}, "sites": [["Sc", "2a", 0, 0, 0], ["Sc", "2b", 0.5, 0, 0.3255], ["Zn", "2a", 0, 0, 0.5023], ["Zn", "4d", 0, 0.2445, 0.2372], ["Zn", "4e", 0.5, 0.2369, 0.5765], ["In", "2b", 0.5, 0, 0.821]]}}, "values": {"formation_energy_eV_per_atom": -0.313, "energy_above_hull_meV_per_atom": 61, "cohesive_energy_eV_per_atom": 2.54, "band_gap_eV": 0.0, "states_at_fermi_level_per_eV_per_atom": 0.43, "unenhanced_sommerfeld_coefficient_mJ_per_K2_per_mol_of_atoms": 1.0, "density_g_per_cm3": 6.41, "volume_Å3_per_atom": 17.23, "magnetic_order": "none", "dimensions_of_bonding": 3, "is_polar": true, "nearest_neighbours_Å": {"Zn–Zn": 2.64, "Zn–In": 2.76, "Sc–Zn": 2.81}, "neighbours": {"Sc1": "10 Zn at 2.81 to 3.16 Å, 2 In at 2.90 Å and 2 Sc at 3.54 Å", "Sc2": "10 Zn at 2.84 to 2.97 Å, 2 In at 3.16 Å and 2 Sc at 3.54 Å", "Zn1": "8 Zn (4 at 2.68, 2 at 2.93 and 2 at 2.97 Å) and 4 Sc (2 at 2.89 and 2 at 3.16 Å) [anticuboctahedron]", "Zn2": "2 In at 2.76 Å, 4 Sc (1 at 2.81, 2 at 2.84 and 1 at 3.10 Å) and 5 Zn at 2.83 to 2.97 Å", "Zn3": "5 Zn (1 at 2.64, 2 at 2.68 and 2 at 2.83 Å), 4 Sc (2 at 2.89, 1 at 2.96 and 1 at 2.97 Å) and 2 In at 2.95 and 2.97 Å", "In": "8 Zn (4 at 2.76, 2 at 2.95 and 2 at 2.97 Å) and 4 Sc (2 at 2.90 and 2 at 3.16 Å) [anticuboctahedron]"}, "lowest_mixture_of_other_formulas": [{"formula": "ScZnIn", "space_group": "P6_3mc", "share_of_atoms": 0.375, "formation_energy_eV_per_atom": -0.479, "structure_is_from": "OQMD"}, {"formula": "ScZn3", "space_group": "Pnma", "share_of_atoms": 0.312, "formation_energy_eV_per_atom": -0.359, "structure_is_by_analogy": true}, {"formula": "Sc3Zn17", "space_group": "Im-3", "share_of_atoms": 0.312, "formation_energy_eV_per_atom": -0.263, "structure_is_from": "the Materials Project"}], "energy_above_that_mixture_meV_per_atom": 61}, "notes_on_the_results": {"notes": ["The crystal's relaxation moved far from the starting structure.", "Started from a learned potential's guess instead, DFT relaxes the crystal into another form, which isn't clearly lower.", "No lower state came from starting with parallel or opposed spins."]}, "run_times": {"relaxation_and_ground_state": ["The learned potential PET-MAD, first guess at the structure, which DFT may not use (8 atoms): 14 s on 4 vCPUs (AMD EPYC).", "r²SCAN single point, 17 runs (8 atoms): from 14 s (252 k-points, light settings) to 42 s (672 k-points) on 4 vCPUs (Intel Xeon), summing to 7.5 min.", "r²SCAN single point, 8 runs (16 atoms, spin-polarised, light settings): from 12 s (120 k-points) to 26 s (144 k-points) on 16 vCPUs (Intel Xeon), summing to 2.5 min.", "r²SCAN relaxation, 4 runs (8 atoms): from 11 s (300 k-points, 6 steps) to 61 s (672 k-points, 8 steps) on 16 vCPUs (Intel Xeon), summing to 1.9 min.", "r²SCAN relaxation (8 atoms, 120 k-points, 4 steps): 19 s on 4 vCPUs (Intel Xeon).", "r²SCAN single point with band energies (8 atoms, 336 k-points, bands at 257 k-points): 19 s on 16 vCPUs (Intel Xeon).", "Together these used 1.8 vCPU-hours."]}}